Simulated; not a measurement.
{"formula": "LaAu2Ge2", "space_group": "I4/mmm", "property": "relaxed structure and ground state", "method": {"name": "PBEsol", "program": "dft", "in_general": "The crystal is relaxed with density functional theory in a plane-wave PAW code, using PBEsol, a GGA functional, with spin. DFT starts from a learned potential's guess (PET-MAD or PET-OMat) where that lies near the starting structure, and from the starting structure too where the guess goes far. A few collinear magnetic orders are tried wherever a moment survives, and the relaxation keeps the starting symmetry unless such an order lowers it. All this is at 0 K, for perfectly ordered crystals, without zero-point energy, spin–orbit coupling, a Hubbard U or long-range dispersion forces."}, "structure": {"cell": {"a": 4.419, "c": 10.44}, "sites": [["La", "2a", 0, 0, 0], ["Au", "4d", 0, 0.5, 0.25], ["Ge", "4e", 0, 0, 0.3823]], "relaxed_in": "PBEsol", "starting_structure": "a calculated one from the Alexandria database", "before_relaxation": {"space_group": "I4/mmm", "cell": {"a": 4.516, "c": 10.514}, "sites": [["La", "2a", 0, 0, 0], ["Au", "4d", 0, 0.5, 0.25], ["Ge", "4e", 0, 0, 0.3815]]}}, "values": {"volume_Å3_per_atom": 20.39, "density_g_per_cm3": 11.05, "formation_energy_eV_per_atom": -0.651, "band_gap_eV": 0.0, "magnetic_order": "none"}, "notes_on_the_results": {"notes": ["Relaxed LaAu₂Ge₂: space group I4/mmm, 5 atoms in the primitive cell, 20.39 Å³ per atom, 11.05 g/cm³", "Neighbours: La has 8 Ge at 3.36 Å and 8 Au at 3.42 Å [2 more Ge at 3.99 Å]. Au has 4 Ge at 2.61 Å, 4 Au at 3.12 Å and 4 La at 3.42 Å. Ge has 1 Ge at 2.46 Å, 4 Au at 2.61 Å and 4 La at 3.36 Å [1 more La at 3.99 Å].", "Formation energy: −0.651 eV per atom, from double hcp La (space group P6_3/mmc), fcc Au (space group Fm-3m) and Ge (space group Fd-3m).", "Magnetism: no moments. No lower state came from starting with parallel spins.", "Band gap (PBEsol): none, so it is a metal. The density of states at the Fermi level, averaged over about 0.1 eV, is 0.28 per eV per atom."]}, "run_times": {"this_calculation": ["The learned potential PET-MAD, first guess at the structure, which DFT may not use (5 atoms): 12 s on 4 vCPUs (Intel Xeon).", "PBEsol single point, 5 runs (5 atoms): from 3 s (400 k-points, light settings) to 8 s (400 k-points, spin-polarised, light settings) on 4 vCPUs (AMD EPYC), summing to 26 s.", "PBEsol relaxation (5 atoms, 400 k-points, 5 steps): 9 s on 4 vCPUs (AMD EPYC).", "PBEsol single point with band energies (5 atoms, 512 k-points, bands at 199 k-points): 9 s on 4 vCPUs (AMD EPYC).", "Together these used 3.7 vCPU-minutes."]}}